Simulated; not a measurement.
{"formula": "C20H14O10Zn", "space_group": "P-1", "property": "band gap", "method": {"name": "HSE06, without phonons or spin–orbit coupling, but for the values that name the coupling", "program": "dft", "known_error": ""}, "notes": ["HSE06's band edges were sought on its k-mesh, at points where the ground state's bands lie at or near their edges, and where its own levels pointed to a narrower gap. So a place that symmetry doesn't fix is usually taken from those bands, and is only rough.", "Coordinates of k are in the reciprocal axes of the conventional cell."], "values": {"band_gap_eV": 3.5, "gap_type": "indirect, but nearly direct", "valence_top_at": "near k = (0.5, 0.17, 0)", "conduction_bottom_at": "zone-boundary point k = (0.5, 0.5, 0)", "least_direct_gap_eV": 3.52, "least_direct_gap_at": "zone-boundary point k = (0.5, 0.5, 0)", "band_gap_with_spin_orbit_eV": 3.5}, "structure": {"cell": {"a": 6.54, "b": 6.691, "c": 10.324, "alpha": 84.52, "beta": 89.52, "gamma": 66.65}, "sites": [["Zn", "1a", 0, 0, 0], ["H", "2i", 0.1312, 0.3079, 0.9283], ["H", "2i", 0.0873, 0.3116, 0.4592], ["H", "2i", 0.129, 0.5893, 0.0724], ["H", "2i", 0.1597, 0.3147, 0.6961], ["H", "2i", 0.156, 0.8059, 0.3794], ["H", "2i", 0.2258, 0.2928, 0.2323], ["H", "2i", 0.461, 0.7483, 0.225], ["C", "2i", 0.2197, 0.8127, 0.7597], ["C", "2i", 0.2502, 0.2892, 0.4963], ["C", "2i", 0.2914, 0.2903, 0.627], ["C", "2i", 0.3223, 0.7767, 0.4138], ["C", "2i", 0.3664, 0.7756, 0.5451], ["C", "2i", 0.3895, 0.2651, 0.2713], ["C", "2i", 0.4213, 0.258, 0.4074], ["C", "2i", 0.4397, 0.7647, 0.8117], ["C", "2i", 0.484, 0.7534, 0.9551], ["C", "2i", 0.4946, 0.7433, 0.3283], ["O", "2i", -0.0008, 0.2859, 0.8989], ["O", "2i", 0.0472, 0.8537, 0.8198], ["O", "2i", 0.1952, 0.811, 0.6282], ["O", "2i", 0.3245, 0.3732, 0.0017], ["O", "2i", 0.334, 0.8715, 0.0249]], "relaxed_in": "r²SCAN+rVV10", "starting_structure": "a measured one from the Crystallography Open Database"}, "ground_state": {"method": "r²SCAN+rVV10", "program": "dft", "energy_above_hull_meV_per_atom": 190, "band_gap_eV": 2.71, "magnetic_order": "none"}, "notes_on_the_results": {"notes": ["Spin–orbit coupling doesn't change the gap in r²SCAN on this structure, and so is taken not to change HSE06's."]}, "run_times": {"this_property": ["HSE06 single point with band energies (45 atoms, 24 k-points, bands at 5 k-points): 47 s on 16 vCPUs (Intel Xeon).", "r²SCAN single point, 2 runs (45 atoms): 9 s (24 k-points) and 18 s (90 k-points) on 16 vCPUs (Intel Xeon).", "r²SCAN single point with band energies, 3 runs (45 atoms, 24 k-points): from 12 s (bands at 15 k-points) to 22 s (bands at 88 k-points) on 16 vCPUs (Intel Xeon), summing to 49 s.", "r²SCAN+SOC single point with band energies (45 atoms, 24 k-points, with a search for the band edges over many further k-points): 23 s on 16 vCPUs (Intel Xeon).", "Together these used 39 vCPU-minutes.", "Of these, the runs added for a study of the band edges with spin–orbit coupling (methods run: r²SCAN, r²SCAN+SOC) used 26 vCPU-minutes.", "A calculation may also rest on runs that weren't added for it."]}}